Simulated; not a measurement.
{"formula": "C2H3ClCuN", "space_group": "Pnma", "property": "surface energy and band edges", "of": {"face": "(0 1 1)", "termination": "Cl, with H at 0.32 Å beneath it as cut"}, "method": {"name": "r²SCAN+rVV10 on a slab", "program": "dft"}, "notes": ["The cut breaks 3.8 Cu–Cl (2.38 Å) bonds per nm², for the two new faces together.", "The slab is bare and stoichiometric. A learned potential (PET-OMat) chose its cut and starting positions, from which r²SCAN+rVV10 relaxed it, with its middle held.", "The remaining notes are on the crystal's structure and ground state.", "r²SCAN binds monovalent Cu in halides too weakly against divalent Cu and the metal, by 0.3 to 0.5 eV for each Cu atom in our tests against measurement. So it makes the real CuCl, CuBr and CuI unstable, and halides with less Cu too stable.", "r²SCAN+rVV10 puts Cu's and Ag's filled d levels too high, so such a compound's gap is typically 0.6 to 1.1 eV too narrow, and can close."], "caution": "Some of these results are doubtful; see the notes after them.", "structure": {"cell": {"a": 8.479, "b": 3.805, "c": 11.948}, "sites": [["Cu", "4c", 0.1189, 0.25, 0.0618], ["C", "4c", 0.1307, 0.25, 0.3564], ["C", "4c", 0.4653, 0.25, 0.1171], ["N", "4c", 0.3329, 0.25, 0.094], ["H", "4c", 0.2009, 0.25, 0.4331], ["H", "8d", 0.1606, 0.0195, 0.3067], ["Cl", "4c", 0.0231, 0.25, 0.874]], "relaxed_in": "r²SCAN+rVV10", "starting_structure": "a measured one from the Crystallography Open Database", "slab": {"atoms": 192, "thickness_A": 21.8, "surface_cell": {"a": 8.48, "b": 12.54, "gamma": 90.0}}}, "values": {"surface_energy_J_per_m2": null, "ionisation_energy_eV": null, "electron_affinity_eV": null}, "ground_state": {"method": "r²SCAN+rVV10", "program": "dft", "energy_above_hull_meV_per_atom": 254, "magnetic_order": "none"}, "notes_on_the_results": {"notes": ["More than 3.5 Å below the face, neighbouring atoms move 0.5 Å against each other as the slab relaxes, so it may no longer be a piece of this crystal. So its figures are unreliable, and none is given as a value.", "The remaining notes are on the crystal's structure and ground state.", "Its volume ends 8% smaller than in the measured structure from which it began. The calculation leaves out thermal and zero-point expansion."], "on_the_method": {"known_error": "None applies, since it gives no value."}}, "run_times": {"this_property": ["The learned potential PET-OMat, first guess at the structure, which DFT may not use (32 atoms): 11 s on 4 vCPUs (Intel Xeon).", "The learned potential PET-OMat, screening and relaxations of candidate slabs, 3 runs (at most 128 atoms): from 2.5 min (1 face) to 17 min (12 faces) on 16 vCPUs (Intel Xeon), summing to 26 min.", "r²SCAN+rVV10 relaxation in a fixed cell, 7 runs (cell with vacuum): from 15 s (32 atoms, 10 k-points, 6 steps) to 5.6 min (192 atoms, 4 k-points, 14 steps) on 16 vCPUs, summing to 11 min.", "r²SCAN+rVV10 single point, 8 runs: from 7 s (64 atoms, 18 k-points, cell with vacuum) to 2.2 min (192 atoms, 6 k-points, cell with vacuum) on 16 vCPUs, summing to 5.1 min.", "r²SCAN+rVV10 single point, 4 runs (32 atoms): from 19 s (8 k-points, cell with vacuum) to 33 s (42 k-points) on 4 vCPUs (Intel Xeon), summing to 1.8 min.", "r²SCAN+rVV10 single point with band energies, 3 runs (cell with vacuum): from 44 s (64 atoms, 18 k-points, bands at 26 k-points) to 3.2 min (192 atoms, 6 k-points, bands at 14 k-points) on 16 vCPUs (Intel Xeon), summing to 5.1 min.", "r²SCAN+rVV10 single point with band energies, 2 runs (32 atoms, bands at 1 k-point): 14 s (24 k-points) and 15 s (30 k-points) on 4 vCPUs (Intel Xeon).", "HSE06 single point with band energies (32 atoms, 30 k-points, bands at 3 k-points): 55 s on 16 vCPUs (Intel Xeon).", "HSE06 single point, 2 runs (32 atoms, 8 k-points, cell with vacuum): 47 to 64 s each on 16 vCPUs (Intel Xeon).", "Together these used 14 vCPU-hours.", "These runs were for 4 cuts of its faces together."]}}